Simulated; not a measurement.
{"formula": "Ba5Sr6", "space_group": "Immm", "property": "Bader charges", "method": {"name": "r²SCAN, with Bader's analysis of the density", "program": "our DFT code", "known_error": "In our tests on over 100 crystals, our DFT code's and VASP's mean charges of an element differed by 0.01 e in the median, and by about 0.3 e at most, in perchlorates, where our DFT code's match a calculation with all the electrons."}, "notes": ["Sites are numbered by element in the order of the structure's list, and are given only where an element's atoms differ by 0.05 e or more.", "A Bader charge is not an oxidation state: in a salt it's usually smaller, and in an alloy it also counts how the atoms share the space.", "Our own script averages the atoms' charges, and gives any maximum of the density on a bond between two like atoms of a non-metal or metalloid to those atoms.", "Electrons between the atoms, as in an electride, count as an atom's unless the density has a maximum there."], "caution": "The crystal's structure or ground state is in some doubt; see the notes after the results.", "structure": {"cell": {"a": 6.96, "b": 10.643, "c": 18.72}, "sites": [["Ba", "2a", 0, 0, 0], ["Ba", "4i", 0, 0, 0.2885], ["Ba", "4j", 0.5, 0, 0.1494], ["Sr", "4h", 0, 0.1896, 0.5], ["Sr", "8l", 0, 0.3079, 0.1302]], "relaxed_in": "r²SCAN", "starting_structure": "a calculated one from the Alexandria database"}, "values": {"mean_charges_e": {"Ba": 0.25, "Sr": -0.21}, "charges_of_unlike_sites_e": {"Ba1": -0.1, "Ba2": 0.11, "Ba3": 0.57}, "mean_basin_volumes_Å3": {"Ba": 59.3, "Sr": 66.2}}, "ground_state": {"method": "r²SCAN", "program": "our DFT code", "energy_above_hull_meV_per_atom": 71, "magnetic_order": "ferrimagnetic", "kind_of_order_is_decided_in_this_method": false}, "notes_on_the_results": {"notes": ["The remaining notes are on the crystal's structure and ground state.", "DFT often gives a metal weak moments that the real one lacks, so this one's may not be real."]}, "run_times": {"this_property": ["Our DFT code, r²SCAN single point with Bader charges, 2 runs (11 atoms, 135 k-points, spin-polarised): 3.9 to 7.0 min each on 16 vCPUs."]}}